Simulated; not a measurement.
{"formula": "TaMnSi", "space_group": "P-62m", "property": "relaxed structure and formation energy", "method": {"name": "r²SCAN", "program": "dft", "known_error": "On magnetic metals in our tests, it missed measured formation enthalpies by 0.08 eV per atom and volumes by 2% on average. Its competing phases and elements may have used one too. Put on one zero, their energies agreed within 0.13 meV per atom in nine of ten, but about one magnetic run in fifty ended in another state."}, "notes": ["A learned potential took the relaxation's first steps, and DFT finished it. No distortion of lower symmetry was looked for, except any that an order of spins or orbitals brings, so the crystal may be unstable against one.", "The values with spin–orbit coupling rest on a further run, with no atom moved and the spins started along c. All the others leave it out.", "The hull is built from a list of measured and predicted phases of these elements, in the same method. Most of those were relaxed by a learned potential and then loosely by DFT, which in a few left the potential's cell as it was.", "In our tests the cohesive energies of 22 transition metals missed by 0.4 eV per atom on average, and a compound carries its elements' errors in proportion.", "The states at the Fermi level are averaged over about 0.1 eV.", "A label such as Si1 counts that element's sites, in the structure's order.", "The formation energy is relative to bcc Ta, antiferromagnetic δ-Mn (lower in r²SCAN than its usual form) and diamond Si.", "A real form can lie above another if it is made at high pressure or temperature. DFT can also misrank two forms, as r²SCAN puts rutile above anatase, and hcp Co above bcc.", "A non-collinear magnetic order, of which none was calculated, may be lower.", "r²SCAN can give a metal moments that are too large, or that the real one lacks, and can choose the wrong order."], "caution": "Some of these results are doubtful; see the notes after them.", "structure": {"cell": {"a": 6.442, "c": 3.516}, "sites": [["Ta", "3f", 0.4114, 0, 0], ["Mn", "3g", 0.7502, 0, 0.5], ["Si", "1a", 0, 0, 0], ["Si", "2d", "1/3", "2/3", 0.5]], "relaxed_in": "r²SCAN", "before_relaxation": {"source": "a calculated one from the Materials Project", "space_group": "P-62m", "cell": {"a": 6.445, "c": 3.525}, "sites": [["Ta", "3f", 0.412, 0, 0], ["Mn", "3g", 0.7505, 0, 0.5], ["Si", "1a", 0, 0, 0], ["Si", "2d", "1/3", "2/3", 0.5]]}}, "values": {"formation_energy_eV_per_atom": -0.556, "energy_above_hull_meV_per_atom": 24, "cohesive_energy_eV_per_atom": 5.84, "band_gap_eV": 0.0, "states_at_fermi_level_per_eV_per_atom": 0.5, "unenhanced_sommerfeld_coefficient_mJ_per_K2_per_mol_of_atoms": 1.18, "density_g_per_cm3": 10.4, "volume_Å3_per_atom": 14.04, "magnetic_order": "antiferromagnetic", "kind_of_order_is_decided_in_this_method": true, "net_moment_μB_per_formula_unit": 0.0, "formation_energy_with_spin_orbit_eV_per_atom": -0.556, "band_gap_with_spin_orbit_eV": 0.0, "states_at_fermi_level_with_spin_orbit_per_eV_per_atom": 0.51, "dimensions_of_bonding": 3, "is_polar": false, "nearest_neighbours_Å": {"Mn–Si": 2.38, "Ta–Si": 2.62}, "neighbours": {"Ta": "5 Si (4 at 2.62 and 1 at 2.65 Å), 6 Mn (2 at 2.80 and 4 at 2.91 Å) and 4 Ta at 3.37 Å", "Mn": "4 Si (2 at 2.38 and 2 at 2.46 Å), 2 Mn at 2.79 Å and 6 Ta (2 at 2.80 and 4 at 2.91 Å)", "Si1": "6 Mn at 2.38 Å and 3 Ta at 2.65 Å", "Si2": "3 Mn at 2.46 Å and 6 Ta at 2.62 Å"}, "shortest_distances_of_other_pairs_Å": {"Si–Si": 3.52}, "lowest_mixture_of_other_formulas": [{"formula": "Ta5Si3", "space_group": "I4/mcm", "share_of_atoms": 0.533, "formation_energy_eV_per_atom": -0.669, "structure_is_from": "the Materials Project"}, {"formula": "Mn3Si", "space_group": "I4/mmm", "share_of_atoms": 0.333, "formation_energy_eV_per_atom": -0.283, "structure_is_from": "our own calculations"}, {"formula": "Mn5Si3", "space_group": "P6_3/mcm", "share_of_atoms": 0.133, "formation_energy_eV_per_atom": -0.378, "structure_is_from": "the Materials Project"}], "energy_above_that_mixture_meV_per_atom": -55}, "notes_on_the_results": {"notes": ["The crystal lies 24 meV per atom above another structure of this formula, one built by analogy with a form of TaFeSi, in space group Pnma. That structure has a formation energy of −0.581 eV per atom and 13.9 Å³ per atom, and is listed with 12 atoms in its primitive cell. On its own mesh of k-points, that structure's gap is zero in r²SCAN.", "The relaxed crystal is itself among the listed phases, one from the Materials Project, and the Materials Project or the COD lists a sample in its space group.", "In its magnetic order, a distortion shifts atoms by up to 0.02 Å, which is averaged out in the structure that is given."]}, "run_times": {"relaxation_and_ground_state": ["The learned potential PET-OMat, first guess at the structure, which DFT may not use (9 atoms): 8 s on 4 vCPUs (AMD EPYC).", "r²SCAN single point, 6 runs (9 atoms): from 10 s (112 k-points, spin-polarised) to 42 s (396 k-points, spin-polarised, light settings) on 4 vCPUs, summing to 2.4 min.", "r²SCAN single point, 11 runs (spin-polarised): from 9 s (18 atoms, 6×6×6 k-mesh, light settings) to 29 s (18 atoms, 448 k-points) on 16 vCPUs (AMD EPYC), summing to 3.4 min.", "r²SCAN relaxation, 4 runs (spin-polarised): from 17 s (9 atoms, 396 k-points, 7 steps) to 40 s (18 atoms, 144 k-points, 6 steps) on 16 vCPUs (AMD EPYC), summing to 1.7 min.", "r²SCAN single point with band energies (18 atoms, 448 k-points, bands at 183 k-points, spin-polarised): 78 s on 16 vCPUs (AMD EPYC).", "r²SCAN single point with density of states (18 atoms, 72 k-points, 576-point k-mesh for the density of states, spin-polarised): 32 s on 16 vCPUs (AMD EPYC).", "r²SCAN+SOC single point with density of states (18 atoms, 72 k-points, 576-point k-mesh for the density of states): 5.0 min on 16 vCPUs (AMD EPYC).", "Together these used 3.3 vCPU-hours."]}}